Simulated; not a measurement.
{"formula": "TaPd2Se3", "space_group": "P2_1/m", "property": "electric field gradients and quadrupole couplings", "method": {"name": "r²SCAN+rVV10", "program": "dft", "known_error": "In our tests on 74 crystals, 83 quadrupole couplings of various elements lay typically 10% from the measured ones, and within 25% four times in five, though small ones can be far off."}, "notes": ["The gradients are for atoms at rest. Vzz is the tensor's principal value of largest size. A coupling is the size of eQVzz/h, for the isotope's tabulated quadrupole moment Q (Stone, IAEA, INDC(NDS)-0833, 2021). A site's number counts its element's sites in the structure's order.", "Spin–orbit coupling is left out, which can move the gradients at and beside Ta. In our tests it moved some heavy elements' by next to nothing, and Bi's in Bi₂Se₃ by over half."], "caution": "Some of these results are doubtful; see the notes after them.", "values": {"sites": {"Pd1": {"Vzz_1e21_V_per_m2": null}, "Pd2": {"Vzz_1e21_V_per_m2": null}, "Ta": {"Vzz_1e21_V_per_m2": 5.95, "asymmetry": 0.47, "Vzz_axis": "along b", "isotope": "181Ta", "quadrupole_coupling_size_MHz": 456, "highest_NQR_line_MHz": 95.5}, "Se1": {"Vzz_1e21_V_per_m2": -17.5, "asymmetry": 0.92}, "Se2": {"Vzz_1e21_V_per_m2": 12.5, "asymmetry": 0.68}, "Se3": {"Vzz_1e21_V_per_m2": 12.7, "asymmetry": 0.35}}}, "structure": {"cell": {"a": 7.22, "b": 3.562, "c": 9.925, "beta": 99.38}, "sites": [["Pd", "2e", 0.0778, 0.25, 0.4232], ["Pd", "2e", 0.6113, 0.25, 0.0889], ["Ta", "2e", 0.2121, 0.25, 0.7035], ["Se", "2e", 0.5572, 0.25, 0.8102], ["Se", "2e", 0.688, 0.25, 0.4687], ["Se", "2e", 0.9644, 0.25, 0.1668]], "relaxed_in": "r²SCAN+rVV10", "starting_structure": "a calculated one from the Alexandria database"}, "ground_state": {"method": "r²SCAN+rVV10", "program": "dft", "energy_above_hull_meV_per_atom": 101, "magnetic_order": "none"}, "notes_on_the_results": {"notes": ["In 10²¹ V/m², Vzz comes out as +2.96 (asymmetry 0.01) at Pd1 and −7.96 (asymmetry 0.15) at Pd2. That isn't given as a value, since it's what is left of large parts that cancel, on which our codes have disagreed.", "By Löwdin's projections, Ta's d orbitals hold 3.84 electrons, and dxy + dx²−y² − (dxz + dyz)/2 − dz² is +0.09, with z along the axis of Vzz. These counts move charge from anions to cations, so they compare only between sites with like neighbours, and to about 0.03 electron. A positive imbalance makes Vzz more positive, but uneven p orbitals, which aren't counted, often outweigh it.", "At Se1, Se2 and Se3, a coarser mesh of k-points may change the gradient by up to a quarter, or by 0.04 × 10²¹ V/m² where it is small.", "Where the asymmetry is near 1, Vzz's sign and axis say little."]}, "run_times": {"this_property": ["r²SCAN+rVV10 single point with electric field gradients, 2 runs (12 atoms): 28 s (360 k-points) and 48 s (770 k-points) on 16 vCPUs (Intel Xeon).", "r²SCAN+rVV10 single point (12 atoms, 360 k-points): 26 s on 16 vCPUs (Intel Xeon).", "Together these used 27 vCPU-minutes."]}}